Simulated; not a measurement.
{"formula": "Cs3Zn2PaO6", "space_group": "P-3m1", "property": "orbital make-up of the electronic states", "method": {"name": "r²SCAN, with Löwdin's projections of the states", "program": "our DFT code", "known_error": "In our tests on 61 crystals, our DFT code and VASP agreed within 0.05 eV on a centre and 1 point on a share nine times in ten, but another choice of orbitals often changes a share by 10 to 60% of itself, and typically moves a centre by 0.1 eV, or by 0.3 for an early metal's d and 0.7 for a metal's p."}, "notes": ["Our DFT code projects the states on free atoms' orbitals, made orthogonal by Löwdin's method, and our own script averages over energy, so counts and shares are approximate.", "A shell's centre is the mean energy of the middle 80% of its filled states, over all its element's atoms, and its marks are the means around their 10% and 90% points. Its count includes its share of the bonds, so a formally empty shell has one too.", "What a shell has below the lowest energy that is counted, as in the 2s bands of N, O and F, is left out, so its count can be short.", "In our tests against measurement (in arXiv:1505.05245 and arXiv:2007.11150), r²SCAN put the d states of Zn and Cd 1.6 to 3.2 eV too high.", "Energies are from the valence-band top, and states are counted down to −12 eV, or −17 for Cs 5p and Zn 3d. A shell may have gaps between its marks, so its centre is a mean and needn't be a level. Weight in a distant band can pull a mark far out, and the centre too.", "In reality the 5f states of Pa are much changed by spin–orbit coupling and by correlation, which are left out, so their figures are only a rough guide.", "The shares of the highest filled and the lowest empty state are means over any states that are degenerate with them. Those within 0.3 eV can differ, since a flatter band nearby can outweigh that state.", "The empty d shell of Cs isn't projected on, so the other atoms' shares take in part of that weight.", "The d shell of Pa is wide enough to take in part of the neighbours' states, so its weight in the filled states can be too high.", "These states are calculated without spin–orbit coupling, which would split Cs 5p.", "The remaining notes are on the crystal's structure and ground state.", "Few compounds of Pa have been made, so a missing competing phase is likelier than usual.", "Where empty 5f levels set the gap, that in r²SCAN can be far narrower than a hybrid functional's, and we haven't tested it against measurement."], "caution": "Some of these results are doubtful; see the notes after them.", "values": {"filled_shells": {"Cs 5p": {"electrons_per_atom": 5.9, "centre_eV": -7.89, "lower_mark_eV": -8.3, "upper_mark_eV": -7.2}, "Zn 3d": {"electrons_per_atom": 9.9, "centre_eV": -5.3, "lower_mark_eV": -5.6, "upper_mark_eV": -3.2}, "Pa 6d": {"electrons_per_atom": 1.7, "centre_eV": -2.9, "lower_mark_eV": -6.5, "upper_mark_eV": -1.6}, "Pa 5f": {"electrons_per_atom": 1.5, "centre_eV": -1.62, "lower_mark_eV": -3.5, "upper_mark_eV": -0.7}, "O 2p": {"electrons_per_atom": 5.0, "centre_eV": -1.83, "lower_mark_eV": -4.4, "upper_mark_eV": -0.5}}, "shares_within_0.3_eV_of_the_valence_band_top_percent": {"O 2p": 82, "Zn 3d": 11, "Pa 5f": 2, "the rest": 5}, "shares_within_0.3_eV_of_the_conduction_band_bottom_percent": {"Pa 5f": 11, "O 2p": 5, "Zn 3d": 1, "the rest": 83}, "shares_of_the_highest_filled_state_percent": {"O 2p": 82, "Zn 3d": 11, "Pa 5f": 1, "the rest": 5}, "shares_of_the_lowest_empty_state_percent": {"Pa 5f": 20, "O 2p": 3, "the rest": 77}}, "structure": {"cell": {"a": 6.248, "c": 7.68}, "sites": [["Cs", "1a", 0, 0, 0], ["Cs", "2d", "1/3", "2/3", 0.2514], ["Zn", "2d", "1/3", "2/3", 0.6777], ["Pa", "1b", 0, 0, 0.5], ["O", "6i", 0.161, 0.839, 0.6728]], "relaxed_in": "r²SCAN", "starting_structure": "a calculated one from the Alexandria database"}, "ground_state": {"method": "r²SCAN", "program": "our DFT code", "energy_above_hull_meV_per_atom": 4, "magnetic_order": "none"}, "notes_on_the_results": {"notes": ["The highest energy at which Cs 5p holds most of the states is −7.36 eV, and the next band begins 1.60 eV above that.", "The rest of the states lies in shells that aren't named, such as most elements' outer s, or in no orbital, as between the atoms. At the conduction-band bottom it is so large that the named shells are a poor description. Most metals' empty p shells aren't projected on, so their neighbours' counts and shares take in part of that weight."]}, "run_times": {"this_property": ["Our DFT code, r²SCAN single point with density of states (12 atoms, 100 k-points, 800-point k-mesh for the density of states): 15 s on 16 vCPUs (Intel Xeon)."]}}